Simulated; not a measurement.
{"material": "amorphous GeSb₂Te₄", "nominal_atomic_percent": {"Ge": 14.29, "Sb": 28.57, "Te": 57.14}, "how_its_cells_were_made": "A learned potential (a NEP) cooled 6 melts of about 98 atoms (starting temperature 1200 K) at 0.7 to 6.3 K/ps, under 0.3 GPa, and another, PET-MAD, annealed them. VASP, in r²SCAN+rVV10 without spin, then relaxed each glass's atoms and volume at 0 K. The melts were cooled under a load, which was chosen to bring six trial glasses near their measured densities. So fast a quench leaves more disorder than a real glass has, and the composition may really crystallise or unmix.", "cell": "Number 2 of 6. One cell's values scatter about the glass's.", "atoms_in_the_cell": {"Ge": 14, "Sb": 28, "Te": 56}, "structure": {"method": "A learned potential's quench, last relaxed in r²SCAN+rVV10 by our DFT code.", "cubic_cell_side_angstrom": 14.915, "positions_angstrom": {"Ge": [[8.37, 12.42, 6.4], [13.1, 6.06, 0.8], [1.75, 10.34, 9.66], [6.87, 12.99, 10.07], [0.59, 7.42, 13.1], [2.12, 3.06, 6.46], [12.04, 1.86, 0.25], [9.33, 8.73, 6.69], [7.92, 5.83, 11.61], [9.07, 12.48, 8.82], [14.91, 11.39, 13.77], [4.44, 7.35, 12.83], [7.94, 5.71, 0.76], [6.05, 9.43, 8.65]], "Sb": [[7.27, 11.25, 2.14], [10.5, 4.0, 3.11], [10.92, 10.84, 0.38], [2.88, 1.57, 13.26], [3.02, 6.25, 8.95], [3.49, 11.67, 4.02], [0.16, 3.71, 10.01], [8.03, 1.95, 11.42], [4.23, 0.43, 11.01], [11.86, 13.99, 12.65], [2.67, 4.91, 0.45], [5.17, 13.94, 8.23], [6.82, 1.28, 7.41], [12.34, 10.55, 10.65], [4.05, 9.01, 0.83], [3.71, 1.93, 3.03], [1.02, 13.91, 4.39], [7.91, 9.54, 12.81], [14.8, 14.62, 8.36], [12.16, 5.05, 7.17], [10.73, 0.97, 5.87], [11.54, 2.88, 11.5], [14.67, 3.08, 2.85], [11.23, 6.51, 9.56], [14.24, 10.0, 2.71], [6.24, 6.14, 4.39], [3.96, 13.58, 0.57], [13.89, 10.59, 6.66]], "Te": [[9.75, 3.67, 6.1], [13.44, 12.47, 3.89], [7.92, 3.05, 1.83], [14.8, 3.89, 0.1], [5.83, 11.52, 14.6], [8.8, 6.63, 3.32], [2.16, 11.36, 1.48], [9.57, 12.89, 1.83], [3.2, 8.81, 7.77], [9.55, 10.65, 4.88], [11.67, 7.74, 6.11], [5.83, 11.7, 6.54], [6.88, 4.07, 13.22], [2.01, 1.53, 9.02], [11.69, 1.26, 3.12], [0.62, 8.95, 5.03], [13.25, 5.54, 3.48], [9.12, 4.63, 9.61], [4.35, 4.61, 7.09], [14.39, 12.43, 11.27], [9.68, 11.68, 12.35], [12.94, 5.38, 11.62], [13.37, 9.18, 13.42], [9.03, 9.7, 9.13], [4.81, 9.18, 3.57], [14.34, 8.97, 9.07], [5.33, 11.03, 10.78], [12.78, 2.4, 8.91], [9.17, 0.56, 8.85], [1.44, 7.45, 0.89], [1.27, 12.33, 7.24], [5.2, 1.39, 14.86], [9.79, 7.37, 12.58], [10.92, 4.37, 0.15], [9.91, 0.71, 14.04], [13.04, 13.08, 0.16], [0.41, 5.48, 7.82], [6.71, 14.44, 12.35], [6.45, 3.24, 4.19], [2.46, 9.18, 12.17], [2.93, 5.13, 12.5], [8.48, 9.01, 0.66], [1.37, 0.45, 1.88], [11.72, 12.78, 8.81], [13.66, 1.37, 12.65], [8.29, 14.67, 4.99], [14.36, 0.91, 5.81], [11.62, 8.98, 2.6], [5.28, 6.23, 1.4], [5.39, 13.65, 3.15], [2.45, 13.66, 12.81], [2.19, 4.34, 3.75], [7.46, 6.94, 6.93], [3.59, 0.87, 5.65], [5.83, 7.1, 10.48], [5.8, 2.77, 9.81]]}}, "density": {"method": "The volume that VASP's r²SCAN+rVV10 gave after the learned potential's quench.", "known_error": "It was about 4% under the measured density in 32 chalcogenide glasses and films.", "g_per_cm3": 5.79}, "thermal_conductivity": {"method": "Calculated by the harmonic theory of Allen and Feldman, in r²SCAN+rVV10 without spin, by our plane-wave PAW DFT code. That relaxed the cell's atoms again at its volume, to 0.003 eV/Å, and found its force constants by perturbation theory, at 300 eV and Γ. They were interpolated to 4×4×4 wavevectors, with the long-ranged forces of the Born charges. A mode's diffusivity sums its couplings to the others by the heat flux, and we gave that sum's delta function a Gaussian's standard deviation of 0.29 meV, which is four spacings of the lower half of the modes. The modes have Bose–Einstein statistics, and the structure is frozen at every temperature. Anharmonicity, the long free paths of sound waves, any electrons' heat and a film's interfaces are left out.", "known_error": "It usually reads low, and it failed its check on changes. For about 35 chalcogenide glasses and films at room temperature, it gave a median of about 0.75 of the measured value, and 0.6 to 1.15 for eight in ten. Most bulk selenides read about 0.7, as did Ge₂Sb₂Te₅, the best-measured film, while one laboratory's films and two Te-rich glasses mostly read high. It followed the changes among bulk Ge–Ga–Se glasses, but among like tellurides it did worse than assuming none. Other temperatures are unchecked, and many such glasses soften or crystallise below 600 K.", "cautions": ["Some of these results are doubtful; see the notes after them."], "at_300_k_w_per_m_k": 0.165, "along_x_y_and_z_at_300_k_w_per_m_k": [0.167, 0.165, 0.163], "by_temperature_w_per_m_k": {"100 K": 0.153, "150 K": 0.16, "200 K": 0.163, "250 K": 0.164, "300 K": 0.165, "400 K": 0.166, "500 K": 0.166, "600 K": 0.166}, "notes_on_the_results": {"cautions": ["In this cell, some interpolated modes away from Γ are imaginary, and are left out."]}}, "dielectric_response": {"method": "Perturbation theory in r²SCAN+rVV10 by our DFT code, on one shifted k-point, with the ions' part from the harmonic modes at Γ. One soft mode can dominate that part in a cell.", "known_error": "These weren't checked against measurements, and defect levels in a quenched cell's gap can inflate them. In 99 chalcogenide cells the electronic constant was a median 6% above that of a method in VASP, and the static one 9%. In this cell, the program warned that the k-points may be too few for this response.", "electronic_dielectric_constant": 20.3, "static_dielectric_constant": 43.6, "mean_born_charges_e": {"Ge": 2.49, "Sb": 3.47, "Te": -2.36}}, "notes_on_the_results": {"remarks": ["5 of the 6 melts showed Bragg peaks at first, and ended amorphous only when cooled again, faster."]}, "run_times": ["r²SCAN+rVV10 relaxation, perturbation theory with a field and Allen–Feldman sums in our DFT code (98 atoms): 2,914 s on 16 vCPUs (AMD EPYC)."]}